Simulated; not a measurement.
{"formula": "ZrTi2Ni", "space_group": "Cmcm", "property": "relaxed structure and formation energy", "method": {"name": "r²SCAN", "program": "dft", "known_error": "On alloys and other crystals with few anions or none in our tests, it missed measured formation enthalpies by 0.05 eV per atom and volumes by 1.5% on average. Its competing phases and elements may have used one too. Put on one zero, their energies agreed within 0.13 meV per atom in nine of ten, but about one magnetic run in fifty ended in another state."}, "notes": ["A learned potential took the relaxation's first steps, and DFT finished it. No distortion of lower symmetry was looked for, except any that an order of spins or orbitals brings, so the crystal may be unstable against one.", "The hull is built from a list of measured and predicted phases of these elements, in the same method. Most of those were relaxed by a learned potential and then loosely by DFT, which in a few left the potential's cell as it was.", "In our tests the cohesive energies of 22 transition metals missed by 0.4 eV per atom on average, and a compound carries its elements' errors in proportion.", "The states at the Fermi level are averaged over about 0.1 eV.", "The formation energy is relative to ω-Zr (lower in r²SCAN than its usual form), ω-Ti (lower in r²SCAN than its usual form) and ferromagnetic fcc Ni.", "Our list of phases has no other structure of this formula, so none was compared."], "values": {"formation_energy_eV_per_atom": -0.219, "energy_above_hull_meV_per_atom": 16, "cohesive_energy_eV_per_atom": 5.15, "band_gap_eV": 0.0, "states_at_fermi_level_per_eV_per_atom": 0.65, "unenhanced_sommerfeld_coefficient_mJ_per_K2_per_mol_of_atoms": 1.53, "density_g_per_cm3": 6.02, "volume_Å3_per_atom": 16.93, "magnetic_order": "none", "dimensions_of_bonding": 3, "is_polar": false, "nearest_neighbours_Å": {"Ti–Ni": 2.36, "Zr–Ni": 2.69}, "neighbours": {"Zr": "3 Ni (1 at 2.69 and 2 at 3.14 Å), 10 Ti (4 at 2.93, 4 at 3.18 and 2 at 3.35 Å) and 2 Zr at 3.40 Å", "Ti": "3 Ni (1 at 2.36 and 2 at 2.59 Å), 4 Ti (1 at 2.72, 1 at 2.91 and 2 at 3.06 Å) and 5 Zr (2 at 2.93, 2 at 3.18 and 1 at 3.35 Å)", "Ni": "6 Ti (2 at 2.36 and 4 at 2.59 Å) and 3 Zr (1 at 2.69 and 2 at 3.14 Å)"}, "shortest_distances_of_other_pairs_Å": {"Ni–Ni": 3.91}, "lowest_mixture_of_other_formulas": [{"formula": "ZrTiNi", "space_group": "Pnma", "share_of_atoms": 0.75, "formation_energy_eV_per_atom": -0.313, "structure_is_by_analogy": true}, {"formula": "Ti", "share_of_atoms": 0.25}], "energy_above_that_mixture_meV_per_atom": 16}, "structure": {"cell": {"a": 4.176, "b": 10.085, "c": 6.431}, "sites": [["Zr", "4c", 0, 0.0543, 0.25], ["Ti", "8f", 0, 0.358, 0.0382], ["Ni", "4c", 0, 0.7873, 0.25]], "relaxed_in": "r²SCAN", "before_relaxation": {"source": "a calculated one from the Alexandria database", "space_group": "Cmcm", "cell": {"a": 4.154, "b": 10.143, "c": 6.507}, "sites": [["Zr", "4c", 0, 0.0552, 0.25], ["Ti", "8f", 0, 0.3591, 0.0393], ["Ni", "4c", 0, 0.7862, 0.25]]}}, "notes_on_the_results": {"notes": ["The relaxed crystal is itself among the listed phases, one from Alexandria.", "No lower state came from starting with parallel or opposed spins."]}, "run_times": {"relaxation_and_ground_state": ["The learned potential PET-OMat, first guess at the structure, which DFT may not use (8 atoms): 8 s on 4 vCPUs (AMD EPYC).", "r²SCAN single point, 11 runs: from 7 s (8 atoms, 72 k-points, spin-polarised) to 35 s (16 atoms, 120 k-points, spin-polarised, light settings) on 4 vCPUs, summing to 3.2 min.", "r²SCAN relaxation (8 atoms, 300 k-points, 7 steps): 15 s on 4 vCPUs (AMD EPYC 9R45).", "r²SCAN single point with band energies (8 atoms, 320 k-points, bands at 261 k-points): 21 s on 4 vCPUs (AMD EPYC).", "Together these used 16 vCPU-minutes."]}}